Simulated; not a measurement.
{"formula": "Li2NpPuS4", "space_group": "P2/m", "property": "band gap", "method": {"name": "HSE06, without phonons or spin–orbit coupling", "program": "dft", "known_error": "We have no test on such magnets, and in our tests on four magnetic dioxides of actinides HSE06 missed the measured gap by 0.3 eV on average."}, "notes": ["The least direct gap is taken within one spin.", "Spin–orbit coupling, which is left out, splits a partly filled f shell, and may change this gap markedly.", "Coordinates of k are in the reciprocal axes of the conventional cell.", "The remaining notes are on the crystal's structure and ground state.", "A partly filled 5f shell has several states in r²SCAN, and a calculation can end in one that is up to 0.1 eV per atom above the lowest, with another gap and another ranking of the magnetic orders.", "The ground state's moments on neptunium and plutonium are the spins alone, without the orbital moments that spin–orbit coupling brings. The real moments on neptunium and plutonium, and their order, may be quite different, or they may vanish.", "r²SCAN puts the filled 5f levels of neptunium and plutonium too high and the empty ones too low, so the real gap may be much wider than r²SCAN's.", "r²SCAN can choose the wrong magnetic order, or give one to a crystal that really has none."], "caution": "The crystal's structure or ground state is in some doubt; see the notes after the results.", "structure": {"cell": {"a": 6.587, "b": 4.038, "c": 6.946, "beta": 110.6}, "sites": [["Li", "1a", 0, 0, 0], ["Li", "1f", 0, 0.5, 0.5], ["Np", "1e", 0.5, 0.5, 0], ["Pu", "1g", 0.5, 0, 0.5], ["S", "2m", 0.2465, 0, 0.7484], ["S", "2n", 0.2472, 0.5, 0.2492]], "relaxed_in": "r²SCAN", "starting_structure": "a calculated one from the Alexandria database"}, "values": {"band_gap_eV": 1.07, "gap_type": "indirect", "valence_top_at": "zone-boundary point k = (0.5, 0, 0)", "conduction_bottom_at": "zone-boundary point k = (0.5, 0.5, −0.5)", "least_direct_gap_eV": 1.17, "least_direct_gap_at": "Γ", "band_gap_with_spin_orbit_eV": null}, "ground_state": {"method": "r²SCAN", "program": "dft", "energy_above_hull_meV_per_atom": 17, "band_gap_eV": 0.2, "band_gap_with_spin_orbit_eV": 0.17, "magnetic_order": "ferromagnetic", "kind_of_order_is_decided_in_this_method": false}, "notes_on_the_results": {"notes": ["Both edges belong to the majority spin.", "HSE06 with spin–orbit coupling isn't set up here for magnets. The change that the coupling makes in r²SCAN would leave a gap of 1.04 eV, but what it does to this partly filled shell there needn't hold in HSE06.", "The remaining notes are on the crystal's structure and ground state.", "The magnetic order is undecided, since the states that were compared may fill their orbitals differently.", "The gap depends on the magnetic order: on the k-points of the final runs in r²SCAN, an order with opposed spins at +12.8 meV per Np or Pu atom has a gap about 0.5 eV wider than the given order's.", "Two rougher runs on one structure, from the same starting spins, ended 29 meV per atom apart, probably in different states of the electrons, so the differences between the crystal's magnetic orders are in doubt.", "A run with spin–orbit coupling can settle in several states, so it was started both afresh and from the saved density of a run without the coupling. The start from the density gives the values with the coupling, since it ended 76 meV per Np or Pu atom below the fresh start, which had a gap of 0.08 eV. These starts can't rule out a still lower state. Each run that read the density was on the DFT code, and its time includes a repeat of the run that saved it."]}, "run_times": {"this_property": ["HSE06 single point with band energies, 2 runs (8 atoms, 50 k-points, bands at 9 k-points, spin-polarised): 3.0 to 9.1 min each on 16 vCPUs.", "PBEsol+U single point, 2 runs (8 atoms, 18 k-points, spin-polarised): 10 to 63 s each on 4 vCPUs (Intel Xeon).", "PBEsol+U search for the lowest filling of the orbitals (8 atoms, 18 k-points, spin-polarised, light settings): 57 s on 4 vCPUs (Intel Xeon).", "Together these used 3.4 vCPU-hours."]}}